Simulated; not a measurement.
{"formula": "Mg2Si", "space_group": "Fm-3m", "property": "relaxed structure and ground state", "method": {"name": "revPBE", "program": "dft", "in_general": "The crystal is relaxed with density functional theory in a plane-wave PAW code, using revPBE, a GGA functional, with spin. DFT starts from a learned potential's guess (PET-MAD or PET-OMat) where that lies near the starting structure, and from the starting structure too where the guess goes far. A few collinear magnetic orders are tried wherever a moment survives, and the relaxation keeps the starting symmetry unless such an order lowers it. All this is at 0 K, for perfectly ordered crystals, without zero-point energy, spin–orbit coupling, a Hubbard U or long-range dispersion forces."}, "structure": {"cell": {"a": 6.409}, "sites": [["Mg", "8c", 0.25, 0.25, 0.25], ["Si", "4a", 0, 0, 0]], "relaxed_in": "revPBE", "starting_structure": "a measured one from the Crystallography Open Database", "before_relaxation": {"space_group": "Fm-3m", "cell": {"a": 6.35}, "sites": [["Mg", "8c", 0.25, 0.25, 0.25], ["Si", "4a", 0, 0, 0]]}}, "values": {"volume_Å3_per_atom": 21.94, "density_g_per_cm3": 1.93, "formation_energy_eV_per_atom": -0.156, "band_gap_eV": 0.26, "least_direct_gap_eV": 1.8, "magnetic_order": "none"}, "measured": ["Measured at an unlisted temperature: a = 6.350 Å (Zeitschrift für Metallkunde 66, 605, 1975; COD 1537740). The relaxed volume is 2.8% larger."], "notes_on_the_results": {"notes": ["Relaxed Mg₂Si: space group Fm-3m, 3 atoms in the primitive cell, 21.94 Å³ per atom, 1.93 g/cm³", "Neighbours: Mg has 4 Si at 2.78 Å and 6 Mg at 3.20 Å. Si has 8 Mg at 2.78 Å [cube].", "Formation energy: −0.156 eV per atom, from hcp Mg (space group P6_3/mmc) and Si (space group Fd-3m).", "Magnetism: no moments survive from a start with parallel spins.", "Band gap (revPBE): 0.26 eV, indirect, from Γ to X. The least direct gap is 1.80 eV, at Γ."]}, "run_times": {"this_calculation": ["revPBE single point, 4 runs (3 atoms): from 1 s (5×5×5 k-mesh, spin-polarised) to 1 s (6×6×6 k-mesh, light settings) on 4 vCPUs (Intel Xeon), summing to 4 s.", "revPBE relaxation (3 atoms, 7×7×7 k-mesh, 4 steps): 2 s on 4 vCPUs (Intel Xeon).", "revPBE single point with band energies, 3 runs (3 atoms, 7×7×7 k-mesh): from 1 s (bands at 72 k-points) to 1 s (bands at 11 k-points) on 4 vCPUs (Intel Xeon), summing to 3 s.", "Together these used 36 vCPU-seconds."]}}